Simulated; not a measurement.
{"formula": "VGaAl", "space_group": "I4/mmm", "property": "plasma frequency and Fermi velocity", "method": {"name": "r²SCAN", "program": "The DFT code and BoltzTraP2 26.3.1", "known_error": "In our tests on 28 metals, its plasma frequencies missed the measured ones by 13% in the median and were mostly too high, most of all in the magnets Fe and FeSn, at 1.7 and 2.6 times the measured."}, "notes": ["BoltzTraP2 interpolated the bands from 373 irreducible k-points. The sums over the Fermi surface are at 300 K, without spin–orbit coupling. The plasma frequency is Drude's, unscreened. All electrons are taken to have one mean free path λ, which isn't calculated. Correlations that make electrons heavier are left out."], "values": {"plasma_frequency_eV": 4.22, "rms_fermi_velocity_1e5_m_per_s": 5.39, "resistivity_times_mean_free_path_1e-16_ohm_m2": 15.4, "lowest_plasma_frequency_eV": 2.09, "highest_plasma_frequency_eV": 4.95, "resistivity_times_mean_free_path_along_best_axis_1e-16_ohm_m2": 11.1, "resistivity_times_mean_free_path_along_worst_axis_1e-16_ohm_m2": 65.4}, "structure": {"cell": {"a": 3.764, "c": 12.886}, "sites": [["V", "4c", 0, 0.5, 0], ["Ga", "4e", 0, 0, 0.146], ["Al", "4e", 0, 0, 0.3441]], "relaxed_in": "r²SCAN", "starting_structure": "a calculated one from the Alexandria database"}, "ground_state": {"method": "r²SCAN", "program": "dft", "energy_above_hull_meV_per_atom": 81, "magnetic_order": "none"}, "notes_on_the_results": {"notes": ["The plasma frequency is 4.95 eV in the ab plane and 2.09 along c, with a root mean square of 4.22. On their own k-mesh, these sums have 0.36 states per eV and atom at the Fermi level.", "The resistivity times λ is 11.1 × 10⁻¹⁶ Ω m² in the ab plane and 65.4 along c, with a harmonic mean of 15.4.", "The remaining notes are on the crystal's structure and ground state.", "The crystal's relaxation began in space group Immm with 6 atoms in the primitive cell, and ended within 0.03 Å of the higher symmetry of space group I4/mmm."]}, "run_times": {"this_property": ["r²SCAN single point with band energies, 2 runs (6 atoms, 512 k-points): 10 s (bands at 143 k-points) and 13 s (bands at 320 k-points) on 4 vCPUs (Intel Xeon).", "r²SCAN single point with band energies (6 atoms, 512 k-points, bands at 373 k-points): 9 s on 16 vCPUs (AMD EPYC).", "BoltzTraP2, band interpolation and Boltzmann transport, 2 runs (6 atoms, 5 bands): 7 s (143 irreducible k-points) and 8 s (373 irreducible k-points) on 4 vCPUs (AMD EPYC).", "Together these used 4.9 vCPU-minutes."]}}